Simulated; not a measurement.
{"property": "XPS core-level shifts at a defect", "host": "β-Ga₂O₃", "formula": "Ga2O3", "space_group": "C2/m", "defect": "C on a site of O next to Zn on a site of Ga", "symbol": "C_O–Zn_Ga(+3)", "charge": 3, "series": ["Core-level shifts of C in β-Ga₂O₃", "Core-level shifts of Zn in β-Ga₂O₃", "Core-level shifts of the host's atoms around a guest on a site of O next to Zn on a site of Ga in β-Ga₂O₃"], "method": "Every value is calculated by DFT, and not measured, in the plane-wave PAW program VASP 6.6.1. The cell has 170 sites, on a lattice from r²SCAN in our DFT code, with one mean-value k-point, a cutoff of 410 eV, a finer grid for the density than usual and the PAW files C, Ga_d_GW, O and Zn. The start is the lowest state of this charge in an earlier search of many sites, shapes and spins, in r²SCAN and HSE06. Its relaxation is in the meta-GGA r²SCAN, as a closed shell. That state's bonds, charges and core levels are used to choose at most three atoms, within 5.5 Å of the defect. On that structure, r²SCAN, the screened hybrid HSE06 and the GGA PBEsol give each one's binding energy as the difference of two total energies (ΔSCF), without and with a whole core hole. Its electron leaves the cell, the valence electrons relax, and the atoms and the other core electrons are held. The hole has no spin, and there is no spin–orbit coupling. Such an energy holds a constant of the PAW file, so only its shift is given, from a reference in the same supercell. Our own code aligns each cell with the perfect one by its far atoms' core levels, and takes out the potential of a charged defect's images, as Kumagai and Oba's point charges (Phys. Rev. B 89, 195205) in the crystal's calculated static permittivity. Bader charges are from critic2, with the smooth valence density summed in the whole density's basins, so they can differ from all-electron ones. The warm-ups start from neutral atoms' density, which in a charged cell draws a harmless warning from VASP's mixer (BRMIX).", "definitions": "A positive shift is to a higher binding energy. It's that between two peaks of one sample, with one Fermi level, in the limit of few defects. A defect that moves the Fermi level also moves all the peaks together, which isn't counted. A charged defect's own potential is counted, with no screening by free carriers or by a nearby defect of the other sign. The initial-state part is from the Kohn–Sham core level in the ground state, and the screening part is the rest, which is negative where the electrons screen the hole better than at the reference. The final state is the one that an SCF with a closed shell reached, and there are no satellites, widths or intensities. Few atoms lie beside a dilute defect, so a shift doesn't show that its peak could be seen. A small v is a vacancy.", "lab_check": "This method missed its lab check, whose mark was a mean miss of 25%. On 36 shifts of a host's atom with one or two known bonds changed, r²SCAN's mean miss was 0.63 eV, or 56% of the measured shifts' mean size (59% in HSE06 and 52% in PBEsol). Of the 34 that were measured at 0.3 eV or more, it gave 33 the right sign and 1 almost no shift, but it gave the smaller shift of Si–H in silicon the wrong sign. All are lines of O, C, Si, Ge or As, so no metal's line was checked, and none was measured at a lone defect in a bulk crystal. They are of the same bond at a surface, at an interface or in a film, where its strain, screening and charge differ. Our shift was too large in 13 of the 14 where our defect was charged (mostly O–H), and too small in 15 of the 22 where it was neutral. On 6 shifts between two forms of a guest, mostly in heavily doped or implanted samples, r²SCAN's mean miss was 2.55 eV (89%), with every sign right. Most of that miss is from two shifts in SiO₂ between forms of opposite charge, which it made about 2.5 times too large.", "known_error": "In our tests in r²SCAN, a cell about twice as large moved 35 shifts at 16 charged defects by a mean 0.02 eV (1.5% of their mean size) and at most 0.08, and 12 shifts at 6 neutral ones by a mean 0.04 eV (6%) and at most 0.15, at a deep defect in silicon. A cutoff of 600 eV with harder PAW files for the light elements moved 20 shifts by a mean 0.01 eV (0.7%). Like atoms' core levels in the perfect cells differ by up to 0.04 eV, and mostly by under 0.01, so a shift of under 0.1 eV means little. Searching 61 defects again, with three times the random moves, found a lower state at 7 of their 183 stable charges (4%).", "lines": [{"line": "C 1s", "atom": "C1", "which": "the defect's own C", "neighbours_in_r²SCAN": "3 O at 1.28 to 1.31 Å", "Bader_charge_in_r²SCAN_e": 2.31, "against": "the line of C_i(+4) in the same crystal", "note": "With the hole in the reference the lowest empty level lies only 0.03 eV in r²SCAN above the highest filled one, at this k-point, and the far atoms feel only part of the charge that they do of a hole in the perfect crystal (50% in r²SCAN). So some charge may have fallen towards that hole, or another final state may lie close by, and this shift is less sure.", "shift_eV": {"r²SCAN": -0.64, "HSE06": -0.82}, "no_value": {"PBEsol": "Its reference gave no value. With the core hole, the far atoms feel about half of the usual charge or less, by a rough test of ours. So unless a filled defect level is only polarised, the valence band may have given the defect much of an electron, leaving a hole spread over the cell, whose energy this cell can't give."}, "agreement_between_methods": "The two methods agree on the sign. They span 0.18 eV, or 25% of their mean size.", "parts_in_r²SCAN_eV": {"initial_state": -0.77, "screening": 0.13}, "alignment_and_images_included_in_r²SCAN_eV": -0.4, "reference_sites_in_r²SCAN": [{"neighbours": "3 O at 1.29 to 1.30 Å", "Bader_charge_e": 2.3}]}, {"line": "Zn 2p", "atom": "Zn2", "which": "the defect's own Zn", "neighbours_in_r²SCAN": "3 O at 1.89 to 2.33 Å and 2 Ga at 2.44 to 2.58 Å", "Bader_charge_in_r²SCAN_e": 0.76, "against": "the line of Zn_Ga(-1) in the same crystal", "shift_eV": {"r²SCAN": 2.68, "HSE06": 2.66, "PBEsol": 2.55}, "agreement_between_methods": "The three methods agree on the sign. They span 0.13 eV, or 5% of their mean size.", "parts_in_r²SCAN_eV": {"initial_state": 3.66, "screening": -0.98}, "alignment_and_images_included_in_r²SCAN_eV": 1.16, "reference_sites_in_r²SCAN": [{"neighbours": "6 O at 2.00 to 2.21 Å", "Bader_charge_e": 1.38}]}, {"line": "O 1s", "atom": "O4", "which": "the O whose bonds the defect changes most, or one of several such, which is on or near a site of its own, 1.3 Å from the nearest part of the defect", "neighbours_in_r²SCAN": "1 C at 1.29 Å and 1 Ga at 2.12 Å", "Bader_charge_in_r²SCAN_e": -1.28, "against": "the line of O on the same kind of site in the perfect crystal", "shift_eV": {"r²SCAN": 2.73, "HSE06": 2.77, "PBEsol": 2.52}, "shift_from_the_mean_line_of_all_its_sites_eV": {"r²SCAN": 2.83, "HSE06": 2.87, "PBEsol": 2.63}, "agreement_between_methods": "The three methods agree on the sign. They span 0.25 eV, or 9% of their mean size.", "parts_in_r²SCAN_eV": {"initial_state": 2.25, "screening": 0.48}, "alignment_and_images_included_in_r²SCAN_eV": 0.81, "reference_sites_in_r²SCAN": [{"is_this_atom's": true, "share": 0.33, "neighbours": "4 Ga at 1.87 to 2.08 Å", "Bader_charge_e": -1.31, "shift_from_the_mean_eV": 0.1}, {"share": 0.33, "neighbours": "3 Ga at 1.84 to 1.94 Å", "Bader_charge_e": -1.3, "shift_from_the_mean_eV": 0.12}, {"share": 0.33, "neighbours": "3 Ga at 1.84 to 1.94 Å", "Bader_charge_e": -1.3, "shift_from_the_mean_eV": -0.22}]}], "structure_in_r²SCAN": {"shape": "One C lies between the sites, with 3 O at 1.28 to 1.31 Å. One Zn lies 0.96 Å from a 4-fold site of Ga, with 3 O at 1.89 to 2.33 Å and 2 Ga at 2.44 to 2.58 Å. A 3-fold site of O is empty, 2.90 Å from the C and 1.07 Å from the Zn. Those two atoms are 2.53 Å apart. Of the host's other atoms, these have drawn apart: Ga–O from 1.94 to 2.54 Å, Ga–O from 1.94 to 2.54 Å and O–Ga from 2.08 to 2.92 Å. The empty site of O is of kind 2 of 3, which has 3 Ga at 1.84 to 1.94 Å in the perfect crystal. The site of Ga that holds Zn is of kind 1 of 2, which has 4 O at 1.84 to 1.87 Å in the perfect crystal.", "largest_force_eV_per_Å": 0.03, "triplet_above_the_closed_shell_at_this_structure_and_k_point_eV": 3.06, "nearest_and_most_shifted_atoms": {"columns": "atom, x, y and z (Å from the defect's middle), Bader charge (e), and initial-state shift (eV; C 1s, Ga 2p, O 1s and Zn 2p) from its own site in the perfect crystal, or for one of the defect's own atoms from its reference", "rows": ["C1 -1.657 -0.290 -0.578 +2.31 -0.77", "Zn2 0.737 -0.378 0.242 +0.76 +3.66", "O3 -0.812 -0.585 -1.487 -1.29 +2.87", "O4 -1.479 -0.659 0.647 -1.28 +2.25", "O5 -2.738 0.418 -0.798 -1.28 +3.24", "Ga6 0.118 1.976 0.073 +1.35 +0.91", "O7 0.991 -2.245 0.345 -1.27 +0.34", "Ga8 3.018 0.727 0.702 +1.85 +1.13", "Ga9 -3.560 -1.006 0.862 +1.98 +1.59", "O10 -3.076 -2.367 -0.464 -1.29 +0.85", "O11 3.152 -0.797 -0.482 -1.28 +1.03", "O12 0.336 0.657 2.941 -1.30 +1.19", "O13 2.680 -0.808 2.068 -1.30 +0.82", "O14 3.210 2.199 -0.493 -1.29 +0.89", "Ga15 -3.517 0.649 -2.581 +1.92 +1.30", "O16 2.694 2.170 2.075 -1.30 +0.86", "O17 -3.462 0.621 1.993 -1.29 +1.54", "Ga18 -3.312 2.314 0.794 +1.97 +1.33", "Ga19 -1.582 0.798 2.809 +1.97 +1.31", "O20 -1.853 -0.837 3.780 -1.28 +1.34"]}, "references": {"C_i(+4)": "One C lies between the sites, with 3 O at 1.29 to 1.30 Å. Of the host's other atoms, these have drawn apart: Ga–O from 1.94 to 2.81 Å and Ga–O from 1.94 to 2.80 Å.", "Zn_Ga(-1)": "One Zn lies on a 6-fold site of Ga, with 6 O at 2.00 to 2.21 Å. The site of Ga that holds Zn is of kind 2 of 2, which has 6 O at 1.94 to 2.07 Å in the perfect crystal."}, "primitive_cell_Å": ["0.0000 3.0398 0.0000", "-1.3888 0.0000 5.6410", "6.1283 -1.5199 0.0022"], "supercell_matrix": [[-2, -2, -1], [-4, 1, 0], [1, -1, -2]], "nearest_image_Å": 12.6}, "run_times": ["r²SCAN relaxation in VASP, with core levels and a triplet's single point, 3 runs (170 to 171 atoms): 1,948 to 2,735 s each on 16 vCPUs (AMD EPYC).", "r²SCAN relaxation of the perfect cell in VASP, with core levels (170 atoms): 1,010 s on 16 vCPUs (AMD EPYC).", "r²SCAN single point in VASP, and its Bader charges in critic2, 4 runs (170 to 171 atoms): 473 to 824 s each on 16 vCPUs (AMD EPYC, Intel Xeon).", "r²SCAN single points without a core hole and with each, in VASP, from a semilocal warm-up, 4 runs (170 to 171 atoms): 1,488 to 2,531 s each on 16 vCPUs (AMD EPYC, Intel Xeon).", "HSE06 single point without a core hole, in VASP, from a semilocal warm-up, 4 runs (170 to 171 atoms): 1,818 to 3,010 s each on 16 vCPUs (AMD EPYC, Intel Xeon).", "HSE06 single point with a core hole, in VASP, from a semilocal warm-up, 8 runs (170 to 171 atoms): 2,647 to 4,410 s each on 16 vCPUs (AMD EPYC, Intel Xeon).", "PBEsol single points without a core hole and with each, in VASP, from a semilocal warm-up, 4 runs (170 to 171 atoms): 742 to 1,658 s each on 16 vCPUs (AMD EPYC, Intel Xeon).", "PBEsol single point without a core hole, in VASP, from a semilocal warm-up (170 atoms): 371 s on 16 vCPUs (AMD EPYC)."]}